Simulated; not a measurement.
{"formula": "ScTiP", "space_group": "P4/nmm", "property": "magnetic ordering temperature, exchange couplings and magnons", "method": {"name": "r²SCAN linear response, with a classical Monte Carlo", "program": "The DFT code and UppASD 6.0.2"}, "notes": ["The spins are turned slightly, with all the electrons free to relax, and the energy is mapped on E = −Σ J e·e over pairs of unit vectors, so a positive J favours parallel spins.", "The Curie–Weiss temperature is much rougher than an ordering temperature, and can have the wrong sign where couplings compete.", "A coupling's neighbours are the number of such pairs that an atom of its first site has, on average."], "caution": "Some of these results are doubtful; see the notes after them.", "values": {"curie_temperature_K": 55, "mean_field_temperature_K": 72, "curie_weiss_temperature_K": 65, "model_keeps_the_order": true, "magnon_bandwidth_meV": 255, "spin_wave_stiffness_meV_Å2": 353, "exchange_stiffness_pJ_per_m": 1.3, "mean_spins_with_what_they_induce_μB": {"Sc": 0.27, "Ti": 0.18}, "chief_couplings": [{"pair": "Ti–Ti", "distance_Å": 2.65, "neighbours": 4, "J_meV": -0.02}, {"pair": "Ti–Ti", "distance_Å": 3.75, "neighbours": 4, "J_meV": 0.14}, {"pair": "Ti–Ti", "distance_Å": 5.3, "neighbours": 4, "J_meV": -0.58}, {"pair": "Sc–Ti", "distance_Å": 3.15, "neighbours": 4, "J_meV": -0.02}, {"pair": "Sc–Ti", "distance_Å": 4.9, "neighbours": 8, "J_meV": 0.27}, {"pair": "Sc–Ti", "distance_Å": 4.94, "neighbours": 4, "J_meV": 0.59}, {"pair": "Sc–Sc", "distance_Å": 3.34, "neighbours": 4, "J_meV": 3.55}, {"pair": "Sc–Sc", "distance_Å": 3.75, "neighbours": 4, "J_meV": 0.57}, {"pair": "Sc–Sc", "distance_Å": 5.3, "neighbours": 4, "J_meV": -0.24}, {"pair": "Sc–Sc", "distance_Å": 6.27, "neighbours": 8, "J_meV": -0.32}]}, "structure": {"origin_choice": 2, "cell": {"a": 3.748, "c": 7.101}, "sites": [["Sc", "2c", 0.25, 0.25, 0.3568], ["Ti", "2a", 0.75, 0.25, 0], ["P", "2c", 0.25, 0.25, 0.7441]], "relaxed_in": "r²SCAN", "starting_structure": "a calculated one from the Alexandria database"}, "ground_state": {"method": "r²SCAN", "program": "dft", "energy_above_hull_meV_per_atom": 0, "magnetic_order": "ferromagnetic", "kind_of_order_is_decided_in_this_method": false}, "notes_on_the_results": {"notes": ["No d or f shell in it has a moment of over 0.25 μB, so the model takes the atoms with the largest moments for its spins. Such moments needn't act as rigid spins, so its temperatures may be far off.", "In this calculation it is a metal.", "All of one atom's couplings add up to: Sc +22.8, Ti +4.03 meV. The model fades them out between 12 and 24 Å, and each sum is of the faded ones, though the chief couplings are given whole.", "In the model this order is stable against every small turn, so no spiral, canting or other order lies lower.", "Moments this small change their size as they turn, which the model leaves out, so the temperatures may be wrong by a factor of two or more. Couplings that oppose this order cancel 35% of those that favour it. The Monte Carlo's figure is sensitive to errors in that share.", "The magnons are from linear spin-wave theory without anisotropy. Their stiffness is the geometric mean of three principal values that run from 220 to 890 meV Å². The higher magnons would be broadened by the electrons' spin flips. The model holds these small moments at a fixed size, so its magnons may be far off.", "The response is on a k-mesh of 1,183 points, with a smearing of 0.1 eV.", "A metal's distant couplings converge slowly. In our test on 142 metals of up to 16 atoms, by the force theorem, a k-mesh 1.5 times as fine, with the couplings faded out by 36 Å, changed the mean-field temperature by a median 1%. It changed those stiffnesses and magnon speeds that we would give as values by a median 3%, and one in ten by over 14%, and it reversed the order's stability against small turns in 9 of the metals.", "The remaining notes are on the crystal's structure and ground state.", "The magnetic order is undecided, since the lowest states are too close to rank with confidence. DFT often gives a metal weak moments that the real one lacks, so this one's may not be real."]}, "run_times": {"this_property": ["r²SCAN single point (6 atoms, 150 k-points, spin-polarised, light settings): 7 s on 4 vCPUs (AMD EPYC).", "r²SCAN single point with exchange couplings (6 atoms, 1,183 k-points, spin-polarised): 13 min on 4 vCPUs (Intel Xeon).", "UppASD, classical Heisenberg Monte Carlo temperature scan with the model's ground state and spin waves (4 spins and 4,688 couplings per cell, supercells of some thousands of spins): 6.3 min on 4 vCPUs (AMD EPYC).", "Together these used 76 vCPU-minutes."]}}